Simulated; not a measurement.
{"formula": "CuFe2O4", "space_group": "Imma", "property": "relaxed structure and ground state", "method": {"name": "revPBE+D3", "program": "dft", "in_general": "The crystal is relaxed with density functional theory in a plane-wave PAW code, using revPBE+D3, with spin. That is revPBE, a GGA functional, with the D3(BJ) correction for dispersion forces. DFT starts from a learned potential's guess (PET-MAD or PET-OMat) where that lies near the starting structure, and from the starting structure too where the guess goes far. A few collinear magnetic orders are tried wherever a moment survives, and the relaxation keeps the starting symmetry unless such an order lowers it. All this is at 0 K, for perfectly ordered crystals, without zero-point energy, spin–orbit coupling or a Hubbard U.", "caveats": ["The ground state's runs didn't search the filling of the open d or f shell, so a state of lower energy, perhaps with a gap, may have been missed.", "CuFe₂O₄ is a mostly inverse spinel, cubic when quenched and tetragonal when cooled slowly, with Cu and Fe mixed on the octahedral sites. This is an ordered model of the wholly inverse one, in Imma."]}, "caution": "Some of these results are doubtful; see the notes after them.", "structure": {"cell": {"a": 5.748, "b": 5.776, "c": 8.836}, "sites": [["Cu", "4a", 0, 0, 0], ["Fe", "4c", 0.25, 0.25, 0.25], ["Fe", "4e", 0, 0.25, 0.6144], ["O", "8h", 0, 0.0126, 0.2664], ["O", "8i", 0.2353, 0.25, 0.0118]], "relaxed_in": "revPBE+D3", "starting_structure": "a guess, made by putting its elements into the structure of NiFe2O4 from the Materials Project", "before_relaxation": {"space_group": "Imma", "cell": {"a": 5.936, "b": 5.939, "c": 8.341}, "sites": [["Cu", "4a", 0, 0, 0], ["Fe", "4c", 0.25, 0.25, 0.25], ["Fe", "4e", 0, 0.25, 0.6225], ["O", "8h", 0, 0.0135, 0.2477], ["O", "8i", 0.2404, 0.25, 0.0084]]}}, "values": {"volume_Å3_per_atom": 10.48, "density_g_per_cm3": 5.42, "formation_energy_eV_per_atom": -0.99, "band_gap_eV": 0.0, "magnetic_order": "ferrimagnetic", "net_spin_moment_μB_per_formula_unit": 0.98, "largest_atomic_spin_moment_μB": 3.5}, "notes_on_the_results": {"notes": ["Relaxed CuFe₂O₄: space group Imma, 14 atoms in the primitive cell, 10.48 Å³ per atom, 5.42 g/cm³", "Neighbours: Cu has 6 O (4 at 1.98 and 2 at 2.35 Å) [CuO₆ octahedron, uneven bonds, angles 86 to 94°]. Fe1 has 6 O (4 at 1.99 and 2 at 2.11 Å) [FeO₆ octahedron]. Fe2 has 4 O (2 at 1.85 and 2 at 1.89 Å) [FeO₄ tetrahedron]. O1 has 3 Fe (1 at 1.85 and 2 at 1.99 Å) and 1 Cu at 2.35 Å. O2 has 2 Fe at 1.89 and 2.11 Å and 2 Cu at 1.98 Å. The shortest Fe–Fe distance is 2.87 Å, Cu–Cu 2.89 Å and Cu–Fe 3.00 Å.", "Formation energy: −0.990 eV per atom, from fcc Cu (space group Fm-3m), ferromagnetic bcc Fe (space group Im-3m) and O₂ molecules.", "D3's coefficients for Fe aren't steady in this crystal. As its lengths go from 85% to 102%, their change moves D3's energy by 95 meV per atom, by the program s-dftd3. In our tests of HSE06+D3, crystals in which it moved by over 8 meV per atom typically came out 2% larger in volume than in r²SCAN+rVV10, and others 3% smaller. So this cell and its energy may be false.", "Magnetism: ferrimagnetic, with a net moment of 0.98 μB per formula unit (μ₀M = 0.156 T). Spins are parallel out to 2.87 Å, and opposed in all of the Fe1–Fe2 pairs at 3.44 Å and in none of the Fe2–Fe2 pairs at 3.52 Å. The moments within atomic spheres, whose radii are about 0.4 of each atom's shortest bond and so grow with it, are Cu 0.49, Fe1 3.50, Fe2 −3.14, O1 0.06, O2 0.08 μB.", "This is the lowest state found from 34 collinear starts. On one structure close to the final one, rougher runs with fewer k-points give the states these energies in meV per Fe, by the share of pairs that are opposed: this order (none of Fe1–Fe1 at 2.87 Å, all of Fe1–Fe2 at 3.44 Å and none of Fe2–Fe2 at 3.52 Å), −408; none of Fe1–Fe1 at 2.87 Å, all of Fe1–Fe2 at 3.44 Å and all of Fe2–Fe2 at 3.52 Å, −262; all of Fe1–Fe1 at 2.87 Å, half of Fe1–Fe2 at 3.44 Å and all of Fe2–Fe2 at 3.52 Å, −154; parallel on Fe1 and Fe2 with Cu opposed, 0. With each relaxed and with the full k-points, this state lies 173 meV per Fe below the state whose large Fe spins are parallel. The list leaves out further states, from −89 up.", "Band gap (revPBE+D3): none, as the valence and conduction bands overlap, by at least 0.16 eV. The density of states at the Fermi level, averaged over about 0.1 eV, is 0.12 per eV per atom. Its spin polarisation is 41%, in favour of the minority spin. It isn't a half-metal: the majority spin has a gap of 0.67 eV, but the Fermi level lies 0.11 eV below it."], "on_the_method": {"caveats": ["D3's coefficients for Fe aren't steady in this crystal. As its lengths go from 85% to 102%, their change moves D3's energy by 95 meV per atom, by the program s-dftd3. In our tests of HSE06+D3, crystals in which it moved by over 8 meV per atom typically came out 2% larger in volume than in r²SCAN+rVV10, and others 3% smaller. So this cell and its energy may be false.", "D3's coefficients change steeply with this crystal's size, which may have given it a false cell, energy, modulus or magnetic order."]}}, "run_times": {"this_calculation": ["The learned potential PET-OMat, first guess at the structure, which DFT may not use (14 atoms): 7 s on 4 vCPUs (AMD EPYC).", "revPBE+D3 single point, 15 runs (spin-polarised): from 10 s (14 atoms, 5×5×5 k-mesh, light settings) to 3.0 min (14 atoms, 72 k-points) on 4 vCPUs, summing to 8.8 min.", "revPBE+D3 relaxation, 6 runs (14 atoms, spin-polarised): from 7 s (245 k-points, 2 steps) to 76 s (300 k-points, 15 steps) on 16 vCPUs, summing to 2.6 min.", "revPBE+D3 single point, 22 runs: from 5 s (14 atoms, 5×5×5 k-mesh, light settings) to 70 s (14 atoms, 5×5×5 k-mesh, spin-polarised, light settings) on 4 vCPUs, summing to 9.8 min.", "revPBE+D3 single point, 3 runs (14 atoms, spin-polarised): from 8 s (5×5×5 k-mesh, light settings) to 23 s (9×9×9 k-mesh) on 16 vCPUs, summing to 48 s.", "revPBE+D3 single point with band energies, 4 runs (14 atoms, 576 k-points, spin-polarised): from 9 s (bands at 4 k-points) to 33 s (bands at 407 k-points) on 16 vCPUs, summing to 89 s.", "s-dftd3, D3 dispersion energies at several volumes (14 atoms): 1 s on 4 vCPUs (AMD EPYC).", "Together these used 2.5 vCPU-hours."]}}